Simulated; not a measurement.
{"formula": "Bi2S3", "space_group": "Pnma", "property": "dielectric response", "method": {"name": "r²SCAN perturbation theory for the field, and r²SCAN+rVV10 finite displacements for the vibrations, at 0 K", "program": "our DFT code", "known_error": "In our tests of r²SCAN on salts of Pb or Bi, without spin–orbit coupling, the static permittivity was typically 17% from the measured one and up to 68% (12 crystals), and the electronic permittivity was typically 26% too low where it was over 10 (6 crystals)."}, "notes": ["The indices and the reflectance, at normal incidence, hold well below the gap and above the vibrations, and the polarisability is by Clausius and Mossotti's relation. A single permittivity is a mean over directions, and the single index and the reflectance follow from the mean electronic permittivity. The principal indices are listed lowest first, and the birefringence is their spread.", "Tensors have x along a and y in the plane of a and b, and a Born tensor is that of the atom at its site's listed position, with a row for each direction of the field. An element's sites are numbered in the structure's order.", "The listed frequencies are harmonic, at Γ and transverse, with each degenerate set given once. Stability away from Γ wasn't calculated.", "The remaining notes are on the crystal's structure and ground state.", "Without spin–orbit coupling, the gap in r²SCAN+rVV10 of a compound of Pb, Bi or Po can be far wider than the real one, as it is in PbTe and Bi₂Te₃.", "With spin–orbit coupling a gap in r²SCAN+rVV10 is usually too narrow, so it needn't be nearer the real one than the gap without."], "caution": "Some of these results are doubtful; see the notes after them.", "structure": {"cell": {"a": 11.361, "b": 3.987, "c": 11.076}, "sites": [["Bi", "4c", 0.0132, 0.25, 0.1742], ["Bi", "4c", 0.3393, 0.25, 0.9672], ["S", "4c", 0.0491, 0.25, 0.6286], ["S", "4c", 0.2141, 0.25, 0.3067], ["S", "4c", 0.3784, 0.25, 0.5573]], "relaxed_in": "r²SCAN+rVV10", "starting_structure": "a measured one from the Crystallography Open Database"}, "values": {"static_permittivity": 65.8, "electronic_permittivity": 11.9, "ionic_permittivity": 53.9, "refractive_index": 3.45, "principal_refractive_indices": [3.099, 3.592, 3.626], "birefringence": 0.527, "reflectance_below_the_gap": 0.303, "electronic_polarisability_Å3_per_formula_unit": 23.5, "static_permittivity_tensor": [[18.8, 0, 0], [0, 87.4, 0], [0, 0, 91.2]], "electronic_permittivity_tensor": [[9.6, 0, 0], [0, 13.1, 0], [0, 0, 12.9]], "born_charges_e": [{"site": "Bi1", "mean": 5.33, "tensor": [[3.45, 0, 0.42], [0, 5.54, 0], [1.28, 0, 7.0]]}, {"site": "Bi2", "mean": 4.85, "tensor": [[3.69, 0, 0.12], [0, 6.58, 0], [0.05, 0, 4.29]]}, {"site": "S1", "mean": -3.49, "tensor": [[-2.42, 0, 0.77], [0, -4.05, 0], [0.75, 0, -4.01]]}, {"site": "S2", "mean": -3.11, "tensor": [[-2.55, 0, -0.23], [0, -3.6, 0], [-1.16, 0, -3.19]]}, {"site": "S3", "mean": -3.58, "tensor": [[-2.17, 0, -0.33], [0, -4.48, 0], [-0.54, 0, -4.08]]}], "infrared_active_frequencies_cm-1": [29, 45, 46, 56, 61, 77, 79, 105, 116, 134, 190, 190, 210, 217, 222, 222, 242, 244, 273, 281, 290, 305], "permittivity_that_each_adds": [0.45, 0.24, 4.4, 7.98, 0.57, 0.0, 9.22, 20.0, 7.61, 0.02, 0.87, 1.36, 0.13, 0.23, 0.49, 0.03, 0.01, 0.14, 0.0, 0.09, 0.05, 0.0], "other_optical_frequencies_cm-1": [19, 33, 34, 36, 42, 46, 51, 52, 59, 75, 84, 88, 100, 107, 120, 173, 180, 181, 182, 192, 193, 200, 205, 205, 217, 226, 230, 231, 244, 246, 261, 267, 273, 280, 287], "highest_polar_longitudinal_frequency_cm-1": 305}, "measured": ["Measured: electronic permittivity 10.9 (orthorhombic).", "Measured: static permittivity 100 (single crystal)."], "ground_state": {"method": "r²SCAN+rVV10", "program": "our DFT code", "energy_above_hull_meV_per_atom": 0, "magnetic_order": "none"}, "notes_on_the_results": {"notes": ["Light that passes straight through the layers has indices of 3.592 and 3.626, which differ by 0.034.", "Of the 53.9 that the ions add to the mean permittivity, 20.0 comes from the vibration at 105 cm⁻¹ (kinetic energy 81% S and 19% Bi), 9.22 from that at 79 cm⁻¹ (76% Bi and 24% S) and 7.98 from that at 56 cm⁻¹ (81% Bi and 19% S). The lowest vibration that adds 0.1 or more is at 29 cm⁻¹ (93% Bi), and adds 0.45. The polar vibrations' mean frequency, weighted by what each adds and taken over inverse squares, is 76 cm⁻¹.", "The lowest optical vibration's kinetic energy is 86% Bi and 14% S, and the highest one's 91% S.", "The lowest frequency is too near zero to tell whether the crystal would distort, since for such a vibration a real one under 20 cm⁻¹ can't be told from an imaginary one.", "The structure's symmetry forbids piezoelectricity.", "The remaining notes are on the crystal's structure and ground state.", "Only estimates put some other structures of this formula higher, so one may still be lower. They rest partly on a stored DFT result in ABINIT's r²SCAN, shifted by a fit to the scale of our DFT code's r²SCAN+rVV10, and partly on a structure that a learned potential relaxed, and DFT didn't."]}, "run_times": {"this_property": ["Our DFT code, r²SCAN+rVV10 finite-difference Γ-point phonons with their ground state (20 atoms, 32 k-points): 9.4 min on 16 vCPUs (Intel Xeon).", "Our DFT code, r²SCAN DFPT permittivity and Born charges with their ground state (20 atoms, 32 k-points, 160-point k-mesh for the field's response in a reduced basis): 20 min on 16 vCPUs (Intel Xeon).", "Together these used 7.8 vCPU-hours."]}}